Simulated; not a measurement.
{"formula": "RbBi4S6", "space_group": "Cmcm", "property": "Bader charges", "method": {"name": "r²SCAN+rVV10, with Bader's analysis of the density", "program": "our DFT code", "known_error": "In our tests on over 100 crystals, our DFT code's and VASP's mean charges of an element differed by 0.01 e in the median, and by about 0.3 e at most, in perchlorates, where our DFT code's match a calculation with all the electrons."}, "notes": ["Sites are numbered by element in the order of the structure's list, and are given only where an element's atoms differ by 0.05 e or more.", "A Bader charge is not an oxidation state: in a salt it's usually smaller, and in an alloy it also counts how the atoms share the space.", "Our own script averages the atoms' charges, and gives any maximum of the density on a bond between two like atoms of a non-metal or metalloid to those atoms.", "Electrons between the atoms, as in an electride, count as an atom's unless the density has a maximum there.", "The values leave out spin–orbit coupling."], "structure": {"cell": {"a": 4.303, "b": 13.238, "c": 20.744}, "sites": [["Rb", "4c", 0, 0.1512, 0.25], ["Bi", "8f", 0, 0.098, 0.6336], ["Bi", "8f", 0, 0.3658, 0.5435], ["S", "4a", 0, 0, 0], ["S", "4c", 0, 0.8314, 0.25], ["S", "8f", 0, 0.255, 0.0847], ["S", "8f", 0, 0.473, 0.6543]], "relaxed_in": "r²SCAN+rVV10", "starting_structure": "a calculated one from the Alexandria database"}, "values": {"mean_charges_e": {"Rb": 0.82, "Bi": 1.24, "S": -0.96}, "charges_of_unlike_sites_e": {"S1": -1.0, "S2": -0.97, "S3": -0.98, "S4": -0.92}, "mean_basin_volumes_Å3": {"Rb": 25.9, "Bi": 23.5, "S": 29.3}}, "ground_state": {"method": "r²SCAN+rVV10", "program": "our DFT code", "energy_above_hull_meV_per_atom": 52, "magnetic_order": "none"}, "run_times": {"this_property": ["Our DFT code, r²SCAN+rVV10 single point with Bader charges (22 atoms, 160 k-points): 55 s on 16 vCPUs (Intel Xeon)."]}}